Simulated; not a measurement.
{"formula": "Sr3AcMn2O8", "space_group": "Amm2", "property": "plasma frequency and Fermi velocity", "method": {"name": "r²SCAN+U (U = 1.7 eV on Mn)", "program": "The DFT code and BoltzTraP2 26.3.1", "known_error": "In our tests on 28 metals, its plasma frequencies missed the measured ones by 13% in the median and were mostly too high, most of all in the magnets Fe and FeSn, at 1.7 and 2.6 times the measured."}, "notes": ["BoltzTraP2 interpolated the bands from 1269 irreducible k-points. The sums over the Fermi surface are at 300 K, without spin–orbit coupling. The plasma frequency is Drude's, unscreened. All electrons are taken to have one mean free path λ, which isn't calculated. Correlations that make electrons heavier are left out.", "These figures depend on the U, and this method can leave a real Mott insulator metallic.", "These are the figures of the magnetic order that is given, and can change much with that order.", "The remaining notes are on the crystal's structure and ground state.", "r²SCAN+U can choose the wrong magnetic order, or give one to a crystal that really has none."], "caution": "Some of these results are doubtful; see the notes after them.", "structure": {"cell": {"a": 5.505, "b": 5.51, "c": 12.492}, "sites": [["Sr", "2a", 0, 0, 0], ["Sr", "2a", 0, 0, 0.281], ["Sr", "2b", 0.5, 0, 0.497], ["Mn", "2a", 0, 0, 0.6355], ["Mn", "2b", 0.5, 0, 0.1371], ["Ac", "2b", 0.5, 0, 0.7817], ["O", "2a", 0, 0, 0.4813], ["O", "2a", 0, 0, 0.7977], ["O", "2b", 0.5, 0, 0.2971], ["O", "2b", 0.5, 0, 0.9798], ["O", "8f", 0.2524, 0.2488, 0.6398]], "relaxed_in": "r²SCAN+U (U = 1.7 eV on Mn)", "starting_structure": "a guess, made by putting other elements into another crystal's structure, and relaxing or resizing it with learned potentials"}, "values": {"plasma_frequency_eV": 2.42, "rms_fermi_velocity_1e5_m_per_s": 8.29, "resistivity_times_mean_free_path_1e-16_ohm_m2": 72.0, "lowest_plasma_frequency_eV": 0.16, "highest_plasma_frequency_eV": 3.0, "resistivity_times_mean_free_path_along_best_axis_1e-16_ohm_m2": 47.0, "resistivity_times_mean_free_path_along_worst_axis_1e-16_ohm_m2": null, "spin_polarisation_of_current_percent": 100}, "ground_state": {"method": "r²SCAN+U", "program": "dft", "energy_above_hull_meV_per_atom": 0, "magnetic_order": "ferromagnetic", "kind_of_order_is_decided_in_this_method": false}, "notes_on_the_results": {"notes": ["The plasma frequency is 3.00 eV along b, 2.92 along a and 0.16 along c, with a root mean square of 2.42.", "The resistivity times λ is 47.0 × 10⁻¹⁶ Ω m² along b, 49.7 along a and 3600 along c, with a harmonic mean of 72.0. A product of over 999 isn't given as a value, since it is only rough, and the k-mesh's noise can make it far too low.", "The mean plasma frequency is 2.42 eV for the majority spin and 0.00 eV for the minority spin, which add in squares. In these sums the two spins have 0.04 and 0.00 states per eV and atom. With one relaxation time, the current's spin polarisation is 100%, in favour of the majority spin.", "A plasma frequency under 0.2 eV may be mostly the k-mesh's noise.", "The remaining notes are on the crystal's structure and ground state.", "The magnetic order is undecided, since the lowest states are too close to rank with confidence.", "The crystal comes out as a metal with its U, which suits insulators: a U favours moments, and an order of charges or orbitals that would open a gap can be missed."]}, "run_times": {"this_property": ["r²SCAN+U single point with band energies, 8 runs (14 atoms, 504 k-points, spin-polarised): from 3.2 min (bands at 80 k-points) to 6.2 min (bands at 635 k-points) on 16 vCPUs (Intel Xeon), summing to 37 min.", "BoltzTraP2, band interpolation and Boltzmann transport, 4 runs (14 atoms, 2 bands): from 3 s (80 irreducible k-points) to 12 s (1,269 irreducible k-points) on 4 vCPUs (AMD EPYC), summing to 23 s.", "Together these used 9.8 vCPU-hours."]}}